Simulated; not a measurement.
{"formula": "SnTe", "space_group": "Fm-3m", "property": "relaxed structure and ground state", "method": {"name": "BLYP", "program": "dft", "in_general": "The crystal is relaxed with density functional theory in a plane-wave PAW code, using BLYP, a GGA functional, with spin. DFT starts from a learned potential's guess (PET-MAD or PET-OMat) where that lies near the starting structure, and from the starting structure too where the guess goes far. A few collinear magnetic orders are tried wherever a moment survives, and the relaxation keeps the starting symmetry unless such an order lowers it. All this is at 0 K, for perfectly ordered crystals, without zero-point energy, spin–orbit coupling, a Hubbard U or long-range dispersion forces.", "caveats": ["Spin–orbit coupling, which is left out, may narrow or close this gap. In our tests on 257 tellurides, pooled over methods from PBE and r²SCAN to hybrids and G₀W₀, it took 0.2 eV off the gap in the median, and up to 0.6."]}, "structure": {"cell": {"a": 6.598}, "sites": [["Sn", "4a", 0, 0, 0], ["Te", "4b", 0.5, 0.5, 0.5]], "relaxed_in": "BLYP", "starting_structure": "a measured one from the Crystallography Open Database", "before_relaxation": {"space_group": "Fm-3m", "cell": {"a": 6.32}, "sites": [["Sn", "4a", 0, 0, 0], ["Te", "4b", 0.5, 0.5, 0.5]]}}, "values": {"volume_Å3_per_atom": 35.91, "density_g_per_cm3": 5.7, "formation_energy_eV_per_atom": -0.254, "band_gap_eV": 0.4, "least_direct_gap_eV": 0.4, "magnetic_order": "none"}, "measured": ["Measured at an unlisted temperature: a = 6.320 Å (Russian Journal of Inorganic Chemistry 31, 729, 1986; COD 4031692). The relaxed volume is 13.8% larger."], "notes_on_the_results": {"notes": ["Relaxed SnTe: space group Fm-3m, 2 atoms in the primitive cell, 35.91 Å³ per atom, 5.70 g/cm³", "Neighbours: Sn has 6 Te at 3.30 Å [SnTe₆ octahedron]. Te has 6 Sn at 3.30 Å.", "Formation energy: −0.254 eV per atom, from grey Sn (space group Fd-3m) and trigonal Te (space group P3_121).", "Magnetism: no moments survive from a start with parallel spins.", "Band gap (BLYP): 0.40 eV, direct, at L. Spin–orbit coupling, which is left out, may narrow or close this gap. In our tests on 257 tellurides, pooled over methods from PBE and r²SCAN to hybrids and G₀W₀, it took 0.2 eV off the gap in the median, and up to 0.6."]}, "run_times": {"this_calculation": ["BLYP single point (2 atoms, 5×5×5 k-mesh, spin-polarised): 5 s on 4 vCPUs (Intel Xeon).", "BLYP relaxation, 3 runs (2 atoms): from 3 s (7×7×7 k-mesh, 5 steps) to 3 s (8×8×8 k-mesh, 3 steps) on 4 vCPUs (Intel Xeon), summing to 9 s.", "BLYP single point with band energies, 3 runs (2 atoms, 7×7×7 k-mesh): from 1 s (bands at 3 k-points) to 2 s (bands at 72 k-points) on 4 vCPUs (Intel Xeon), summing to 4 s.", "Together these used 72 vCPU-seconds."]}}